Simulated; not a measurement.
{"material": "amorphous SiO₂/largely crystalline HfO₂ with an oxide layer of 50% Nb and 50% Tm, at 10.9×10¹⁴ cations/cm²", "family": "thinner and thicker dipole layers between amorphous silica and largely crystalline hafnia", "design": {"dopant": "Nb", "codopant": "Tm", "share": 50, "cations": 12}, "added_cations_1e14_per_cm2": {"Nb": 5.44, "Tm": 5.44}, "method": "Learned potentials made this structure. NEP89 quenched the two films, and PET-MAD relaxed them, and then, with every mass set to 25 u, melted the middle of the stack at 5000 K, held it at 3200 K for 4.5 ps, cooled it to 1400 K in 9 ps and then to 100 K, and relaxed it. r²SCAN in our DFT code at 500 eV (PAW, Γ point, dipole correction) then relaxed it for up to 12 steps, towards 0.12 eV/Å. Atoms tagged 0 stayed where the potentials put them, and those tagged 2 moved as one body. The undoped stacks' and crystalline oxides' values were calculated beforehand in our DFT code, with the same PAW files. A threshold shift is the vacuum step of a blank, which is the same stack with a layer of HfO₂, less this stack's. The learned potential is poor for open 4f shells, so it melted Lu in place of Tm, and only the DFT relaxation tells the two apart. There Tm is trivalent, with its 4f electrons held in the core, so their levels are left out of the gap. The blank's layer has as many cations as this one. What HSE06 adds to the blank is taken from a blank with eight. No cell was tested for whether bonds still join the silica to the hafnia.", "check_against_measurements": "At this dose the method failed its check. With La, Al and Y, mean shifts from the blank were 0.37 V off, where predicting no shift gives 0.29, though the three came out in the measured order. From the stack with no layer, which wasn't the check's zero, they were 0.20 V off. The measured values were interpolated or scaled from other doses, and the other elements and quantities are unchecked at this one. No measured shift was compared for Nb. No measured shift was compared for Tm.", "limits": "There is no silicon channel, gate metal or fixed charge, and the layer was put at the interface by hand. The potentials have no explicit long-range electrostatics. PET-MAD's energies favour large dipoles more than r²SCAN's do, so it probably exaggerates differences between layers. The slab's free faces can set its gap. The melt's height is fixed by an assumed volume for each oxide, which the added thickness mostly repeats.", "note": "This is one small glass. Its step scatters from glass to glass by 0.6 to 1.2 V, depending on the layer, so only the mean of many is a prediction. A state's shares are as our DFT code divides it among the atoms, and another division would give other shares.", "caution": "Some of these results are doubtful; see the notes after them.", "zero_of_the_shifts": "The blank only adds HfO₂ to HfO₂, which should shift nothing, yet its vacuum step lies 0.41 ± 0.05 V from that of the stack with no layer, for an unknown cause. So the zero of these shifts is unsure by about that much, and those from the blank were mostly more negative than the measured ones. This layer's mean shift is negative from the blank and positive from the stack with no layer, so the calculation doesn't show which way it moves a threshold.", "threshold_shift_of_all_cells_V": {"mean": -0.107, "standard_error": 0.078, "cells": 128, "mean_from_the_stack_with_no_layer": 0.303}, "r2SCAN": {"vacuum_step_hafnia_less_silica_eV": -1.116, "slab_gap_eV": 3.096, "highest_filled_state_shares": {"O": 0.95, "Si": 0.01, "Hf": 0.02, "Tm": 0.01, "Nb": 0.02}, "lowest_empty_state_shares": {"O": 0.33, "Si": 0.02, "Hf": 0.0, "Tm": 0.01, "Nb": 0.64}, "threshold_shift_V": 0.004, "largest_force_left_eV_per_angstrom": 0.094, "dopants": {"Nb": {"effective_coordination_number": 4.79, "oxygen_bond_angstrom": 1.926, "share_of_its_oxygens_on_Si": 0.31, "share_of_its_oxygens_on_Hf": 0.52}, "Tm": {"effective_coordination_number": 5.14, "oxygen_bond_angstrom": 2.2, "share_of_its_oxygens_on_Si": 0.27, "share_of_its_oxygens_on_Hf": 0.6}}, "Si_O_Si_bridges": 40, "oxygens_on_one_Si": 16, "O_O_bonds": 0}, "structure_from_the_learned_potentials": {"cell_angstrom": [10.5, 10.5, 31.0], "elements": "O O O Si O Si Si Si O O O O O O Si O Si Si O O O O O O Si O Si O O Si Si Si O Si O O O Si Si O O O O O O O O Si O O O Si O Si O O O O O O Si O Si O Si O Si O Si O Si O O O O O O O Hf O O O O O O Hf Hf Hf O Hf O Hf O O Hf O O O O O O O O O O Hf O O Hf O O O O Hf O Hf Hf O O O O Hf O Hf O O Hf O O O Hf Hf O O Hf Hf Hf Hf O Hf Hf O O Hf Tm O O O Tm Tm Nb O O O Tm O O O O Tm O O O O Nb O Nb O O O O Nb O Nb Nb O Tm O O O", "tags": "101000111111111001111000110001010101111100111011101011100000001001110000112112112122122211111222121211211222112211112222212112211111212222212221111111111111111111111111111111111111", "positions_angstrom": [[4.755, 9.07, 13.633], [4.009, 0.845, 5.821], [1.816, 2.505, 12.022], [4.506, 9.771, 5.936], [3.148, 3.468, 6.289], [2.521, 4.906, 6.885], [2.909, 5.083, 9.8], [9.454, 2.892, 9.304], [2.138, 10.184, 13.887], [8.792, 2.379, 13.226], [8.772, 6.953, 14.286], [5.848, 6.69, 13.954], [3.224, 6.465, 10.623], [7.386, 8.673, 12.991], [4.576, 0.71, 20.939], [4.399, 2.02, 8.181], [7.486, 9.611, 6.128], [4.605, 1.173, 9.58], [4.934, 2.149, 20.348], [3.036, 1.067, 10.179], [5.479, 7.529, 11.507], [7.993, 0.663, 5.986], [10.472, 0.589, 6.371], [8.596, 8.468, 5.713], [3.757, 10.342, 13.953], [7.772, 6.734, 10.528], [9.773, 7.464, 6.269], [3.448, 8.718, 5.225], [9.188, 4.302, 8.399], [1.531, 1.506, 10.738], [3.411, 1.947, 6.884], [8.816, 3.654, 12.237], [0.634, 7.739, 5.38], [1.157, 4.989, 11.93], [2.069, 1.305, 7.542], [0.84, 0.273, 11.529], [2.248, 8.664, 11.979], [5.892, 8.039, 12.991], [1.978, 7.462, 10.971], [4.141, 0.276, 15.458], [2.666, 6.396, 6.177], [0.243, 10.16, 8.766], [9.664, 8.603, 10.461], [1.394, 4.748, 10.305], [0.822, 6.617, 11.842], [9.349, 5.873, 6.196], [5.462, 10.248, 9.6], [1.146, 9.676, 12.686], [1.488, 7.918, 9.529], [8.902, 1.745, 8.265], [10.258, 4.39, 12.388], [9.834, 4.478, 6.91], [3.659, 3.81, 10.448], [5.231, 3.757, 10.852], [0.444, 2.291, 9.78], [1.863, 9.152, 7.065], [10.144, 7.732, 7.846], [6.03, 9.548, 5.355], [9.42, 3.087, 6.105], [0.948, 4.583, 7.059], [9.185, 1.55, 6.664], [3.348, 5.159, 8.242], [6.222, 6.695, 10.286], [7.209, 9.273, 7.69], [2.166, 7.961, 5.951], [5.573, 2.223, 10.45], [0.037, 8.595, 9.162], [8.628, 3.172, 10.687], [1.078, 0.036, 7.427], [4.611, 9.432, 7.534], [5.838, 8.989, 8.488], [5.655, 7.423, 8.877], [9.992, 0.805, 18.138], [5.754, 0.854, 17.568], [1.734, 4.302, 25.723], [5.003, 3.819, 17.905], [5.675, 7.918, 22.223], [4.173, 0.793, 25.772], [6.947, 9.413, 21.554], [8.676, 5.646, 20.957], [1.77, 2.555, 23.766], [3.016, 0.681, 21.346], [1.733, 0.802, 25.719], [6.986, 7.796, 25.723], [7.724, 0.565, 20.646], [5.611, 4.296, 24.249], [0.363, 4.298, 24.247], [8.279, 6.045, 25.347], [0.217, 9.23, 20.103], [7.033, 4.204, 17.666], [6.052, 4.52, 15.461], [4.879, 4.23, 19.934], [3.149, 3.966, 21.031], [4.176, 4.295, 25.773], [5.611, 0.794, 24.25], [9.424, 0.798, 25.775], [7.667, 5.947, 16.772], [1.772, 9.546, 23.765], [5.704, 0.732, 22.181], [9.427, 4.297, 25.773], [0.654, 5.848, 20.147], [0.706, 7.756, 22.171], [9.742, 2.549, 23.957], [6.129, 4.239, 21.817], [2.453, 4.808, 12.924], [8.277, 9.544, 25.348], [9.747, 9.55, 23.959], [4.494, 2.544, 23.96], [7.074, 2.403, 21.399], [0.704, 4.213, 22.122], [7.021, 6.047, 23.764], [9.745, 6.047, 23.954], [6.541, 5.588, 19.163], [0.658, 2.544, 17.799], [2.918, 8.218, 20.886], [7.296, 7.483, 18.045], [8.276, 2.546, 25.35], [4.496, 9.544, 23.957], [7.022, 9.541, 23.766], [6.986, 4.299, 25.72], [1.735, 7.795, 25.717], [10.095, 9.248, 18.09], [1.772, 6.043, 23.761], [9.841, 7.373, 20.686], [3.12, 6.324, 16.037], [4.496, 6.044, 23.957], [0.36, 0.8, 24.25], [3.377, 6.159, 18.982], [0.629, 0.838, 22.132], [9.325, 3.917, 18.57], [1.556, 9.568, 21.602], [1.772, 2.533, 21.632], [9.427, 7.795, 25.77], [8.36, 8.035, 21.881], [0.363, 7.796, 24.245], [5.614, 7.794, 24.25], [3.027, 6.044, 25.345], [3.026, 2.546, 25.348], [4.176, 7.794, 25.773], [6.788, 6.263, 21.518], [3.027, 9.543, 25.347], [7.019, 2.545, 23.767], [6.983, 0.795, 25.72], [4.568, 7.789, 19.825], [9.042, 7.426, 11.982], [7.753, 4.777, 12.784], [8.801, 4.174, 15.117], [2.424, 1.841, 17.706], [4.259, 5.376, 14.612], [5.605, 9.638, 16.502], [2.095, 6.21, 17.59], [7.995, 9.474, 18.084], [5.078, 9.849, 20.234], [5.25, 8.099, 17.89], [7.737, 1.058, 18.493], [4.733, 6.078, 20.957], [3.53, 3.197, 14.78], [7.014, 3.024, 19.441], [6.696, 7.882, 20.051], [4.203, 2.132, 16.775], [4.077, 1.121, 12.977], [7.792, 2.461, 16.736], [9.208, 7.447, 18.772], [0.79, 2.795, 19.892], [3.416, 2.898, 12.967], [1.288, 4.541, 17.459], [8.887, 2.167, 15.16], [5.055, 3.82, 12.505], [1.197, 7.822, 17.79], [8.913, 3.045, 21.388], [9.987, 8.991, 16.066], [8.716, 8.96, 14.78], [5.846, 5.084, 10.22], [7.595, 5.469, 14.668], [9.896, 4.22, 20.315], [0.071, 2.148, 15.795], [2.319, 5.979, 21.538], [7.259, 8.447, 15.89], [8.258, 0.345, 14.926], [10.246, 9.073, 13.249]]}, "structure_after_r2SCAN": {"cell_angstrom": [10.5, 10.5, 31.0], "elements": "O O O Si O Si Si Si O O O O O O Si O Si Si O O O O O O Si O Si O O Si Si Si O Si O O O Si Si O O O O O O O O Si O O O Si O Si O O O O O O Si O Si O Si O Si O Si O Si O O O O O O O Hf O O O O O O Hf Hf Hf O Hf O Hf O O Hf O O O O O O O O O O Hf O O Hf O O O O Hf O Hf Hf O O O O Hf O Hf O O Hf O O O Hf Hf O O Hf Hf Hf Hf O Hf Hf O O Hf Tm O O O Tm Tm Nb O O O Tm O O O O Tm O O O O Nb O Nb O O O O Nb O Nb Nb O Tm O O O", "tags": "101000111111111001111000110001010101111100111011101011100000001001110000112112112122122211111222121211211222112211112222212112211111212222212221111111111111111111111111111111111111", "positions_angstrom": [[4.869, 9.056, 13.571], [4.009, 0.845, 5.821], [1.847, 2.494, 12.008], [4.506, 9.771, 5.936], [3.148, 3.468, 6.289], [2.521, 4.906, 6.885], [2.954, 5.053, 9.799], [9.468, 2.889, 9.293], [2.223, 10.113, 13.849], [8.772, 2.348, 13.135], [8.961, 6.916, 14.206], [5.977, 6.681, 13.922], [3.273, 6.434, 10.606], [7.494, 8.625, 12.918], [4.779, 0.67, 20.778], [4.399, 2.02, 8.181], [7.486, 9.611, 6.128], [4.623, 1.165, 9.57], [5.126, 2.112, 20.201], [3.059, 1.067, 10.165], [5.554, 7.476, 11.481], [7.993, 0.663, 5.986], [10.472, 0.589, 6.371], [8.596, 8.468, 5.713], [3.839, 10.313, 13.879], [7.832, 6.73, 10.392], [9.773, 7.464, 6.269], [3.448, 8.718, 5.225], [9.188, 4.302, 8.399], [1.553, 1.503, 10.724], [3.411, 1.947, 6.884], [8.863, 3.659, 12.2], [0.634, 7.739, 5.38], [1.226, 4.949, 11.912], [2.069, 1.305, 7.542], [0.895, 0.253, 11.51], [2.32, 8.635, 11.913], [5.999, 8.007, 12.944], [2.025, 7.433, 10.916], [4.25, 0.255, 15.368], [2.666, 6.396, 6.177], [0.243, 10.16, 8.766], [9.765, 8.553, 10.479], [1.446, 4.699, 10.285], [0.886, 6.576, 11.8], [9.349, 5.873, 6.196], [5.469, 10.237, 9.596], [1.231, 9.638, 12.633], [1.545, 7.898, 9.472], [8.902, 1.745, 8.265], [10.331, 4.339, 12.365], [9.834, 4.478, 6.91], [3.716, 3.793, 10.469], [5.307, 3.74, 10.824], [0.454, 2.282, 9.774], [1.863, 9.152, 7.065], [10.144, 7.732, 7.846], [6.03, 9.548, 5.355], [9.42, 3.087, 6.105], [0.948, 4.583, 7.059], [9.185, 1.55, 6.664], [3.348, 5.159, 8.242], [6.275, 6.671, 10.234], [7.209, 9.273, 7.69], [2.166, 7.961, 5.951], [5.62, 2.206, 10.412], [0.084, 8.584, 9.151], [8.635, 3.191, 10.657], [1.078, 0.036, 7.427], [4.611, 9.432, 7.534], [5.838, 8.989, 8.488], [5.655, 7.423, 8.877], [10.121, 0.792, 17.989], [5.913, 0.82, 17.421], [1.96, 4.265, 25.559], [5.136, 3.781, 17.805], [5.887, 7.893, 22.064], [4.399, 0.756, 25.609], [7.159, 9.379, 21.397], [8.876, 5.63, 20.781], [1.995, 2.519, 23.603], [3.215, 0.644, 21.179], [1.959, 0.765, 25.556], [7.212, 7.76, 25.56], [7.924, 0.55, 20.513], [5.836, 4.259, 24.086], [0.588, 4.262, 24.084], [8.505, 6.008, 25.184], [0.44, 9.202, 19.934], [7.164, 4.175, 17.554], [6.211, 4.51, 15.416], [5.065, 4.191, 19.818], [3.334, 3.926, 20.875], [4.402, 4.258, 25.61], [5.836, 0.758, 24.087], [9.649, 0.761, 25.612], [7.912, 5.884, 16.679], [1.997, 9.51, 23.602], [5.892, 0.687, 22.026], [9.652, 4.26, 25.609], [0.855, 5.819, 19.956], [0.922, 7.714, 22.004], [9.968, 2.513, 23.794], [6.33, 4.21, 21.685], [2.522, 4.778, 12.901], [8.503, 9.508, 25.185], [9.973, 9.513, 23.796], [4.72, 2.508, 23.796], [7.274, 2.376, 21.272], [0.905, 4.18, 21.951], [7.246, 6.011, 23.6], [9.971, 6.011, 23.79], [6.701, 5.562, 19.029], [0.806, 2.506, 17.65], [3.124, 8.202, 20.729], [7.486, 7.459, 17.901], [8.502, 2.51, 25.187], [4.721, 9.507, 23.794], [7.248, 9.505, 23.603], [7.211, 4.262, 25.556], [1.961, 7.759, 25.553], [10.266, 9.24, 17.951], [1.997, 6.007, 23.597], [10.053, 7.346, 20.519], [3.273, 6.292, 15.951], [4.722, 6.008, 23.794], [0.585, 0.764, 24.086], [3.523, 6.154, 18.859], [0.837, 0.804, 21.97], [9.495, 3.86, 18.443], [1.764, 9.535, 21.439], [1.964, 2.496, 21.468], [9.653, 7.758, 25.606], [8.574, 8.009, 21.705], [0.588, 7.759, 24.081], [5.84, 7.757, 24.087], [3.252, 6.007, 25.182], [3.251, 2.51, 25.185], [4.401, 7.757, 25.61], [6.993, 6.232, 21.359], [3.253, 9.507, 25.184], [7.245, 2.508, 23.604], [7.208, 0.759, 25.556], [4.766, 7.757, 19.672], [9.102, 7.292, 11.921], [7.856, 4.848, 12.697], [8.944, 4.134, 14.974], [2.548, 1.746, 17.58], [4.413, 5.32, 14.539], [5.803, 9.608, 16.324], [2.231, 6.168, 17.482], [8.154, 9.456, 17.939], [5.283, 9.817, 20.068], [5.442, 8.075, 17.741], [7.889, 1.034, 18.356], [4.915, 6.052, 20.822], [3.651, 3.159, 14.712], [7.184, 3.003, 19.315], [6.886, 7.843, 19.898], [4.341, 2.09, 16.678], [4.111, 1.085, 12.882], [7.921, 2.447, 16.61], [9.386, 7.448, 18.63], [0.98, 2.758, 19.733], [3.483, 2.879, 12.902], [1.425, 4.494, 17.305], [8.988, 2.12, 15.051], [5.16, 3.794, 12.476], [1.347, 7.784, 17.626], [9.1, 3.033, 21.25], [10.164, 9.02, 15.932], [8.87, 8.937, 14.674], [5.892, 5.064, 10.162], [7.76, 5.476, 14.639], [10.095, 4.19, 20.165], [0.189, 2.11, 15.634], [2.535, 5.965, 21.36], [7.441, 8.325, 15.798], [8.311, 0.288, 14.855], [10.335, 9.02, 13.181]]}, "notes_on_the_results": {"known_limit": "Where our DFT code holds a lanthanide's 4f shell in the core, it uses pslibrary's PAW files with an added f projector. That projector was set by agreement with VASP, so a repeat in VASP isn't wholly independent. "}, "run_times": ["melt and quench of 2 cells with the learned potential PET-MAD, 64 runs (180 atoms): 2,581 to 5,042 s each on 4 vCPUs (AMD EPYC, Intel Xeon).", "r²SCAN relaxation in our DFT code, 128 runs (180 atoms): 157 to 736 s each on 16 vCPUs (AMD EPYC, Intel Xeon).", "HSE06 single point in our DFT code, 4 runs (180 atoms): 952 to 1,019 s each on 16 vCPUs (AMD EPYC)."]}